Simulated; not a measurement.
{"material": "amorphous Hf₃₆Si₂₆Nb₂₃Y₁₅ oxide", "nominal_atomic_percent": {"Hf": 11.84, "Nb": 7.57, "O": 67.11, "Si": 8.55, "Y": 4.93}, "how_its_cells_were_made": "The learned potential PET-MAD-S 1.6 cooled 6 melts of about 99 atoms (starting temperature 4200 to 4500 K) at 93 to 99 K/ps, with its pressure corrected to DFT's, to 45% of their starting temperature, and then to 300 K in a few ps. VASP, in r²SCAN+rVV10 without spin, then relaxed each glass's atoms and volume at 0 K. Springs kept the hot anions from pairing. So fast a quench leaves more disorder than a real glass has, and the composition may really crystallise or unmix.", "cell": "Number 6 of 6. One cell's values scatter about the glass's.", "atoms_in_the_cell": {"Hf": 12, "Nb": 8, "O": 66, "Si": 8, "Y": 4}, "structure": {"method": "A learned potential's quench, last relaxed in r²SCAN+rVV10 by our DFT code.", "cubic_cell_side_angstrom": 10.859, "positions_angstrom": {"Hf": [[10.52, 6.29, 6.48], [1.78, 9.51, 6.82], [6.52, 3.63, 7.05], [8.09, 8.31, 5.09], [6.45, 0.34, 5.22], [2.51, 3.75, 2.89], [9.63, 2.41, 5.0], [3.36, 9.5, 3.58], [6.89, 1.55, 10.28], [0.07, 7.32, 3.18], [1.02, 1.36, 8.24], [2.73, 6.94, 1.44]], "Nb": [[7.4, 6.91, 8.48], [4.72, 1.45, 2.26], [9.65, 3.6, 7.82], [8.0, 5.77, 1.18], [7.6, 2.49, 2.57], [2.08, 0.04, 0.68], [0.11, 5.91, 10.4], [7.0, 10.02, 8.21]], "O": [[3.9, 10.67, 1.6], [5.83, 10.78, 9.67], [2.59, 4.1, 5.01], [9.59, 4.8, 0.26], [8.11, 4.71, 8.13], [9.08, 3.38, 3.28], [5.85, 2.69, 3.25], [6.19, 9.14, 1.13], [8.24, 0.37, 9.1], [2.35, 0.58, 6.87], [5.38, 2.17, 0.67], [2.92, 5.78, 3.26], [4.48, 7.41, 0.3], [6.0, 8.36, 8.66], [6.53, 2.75, 8.89], [7.23, 4.19, 1.64], [2.82, 2.35, 1.09], [8.62, 7.0, 6.94], [4.37, 7.97, 2.71], [1.24, 6.42, 5.08], [5.67, 10.57, 7.0], [10.72, 2.0, 6.76], [9.73, 7.18, 4.81], [0.96, 7.53, 7.55], [5.75, 2.04, 5.93], [2.21, 9.06, 0.44], [7.49, 9.41, 3.5], [4.02, 6.34, 5.59], [8.32, 2.69, 6.61], [7.92, 9.91, 6.24], [8.39, 2.06, 0.82], [10.34, 9.2, 3.05], [5.93, 6.08, 7.51], [3.76, 3.88, 9.69], [3.09, 8.43, 8.31], [10.53, 0.96, 4.0], [0.79, 6.32, 1.41], [2.16, 3.04, 7.8], [6.33, 4.85, 5.38], [0.7, 3.47, 2.63], [6.34, 7.54, 5.32], [3.23, 4.84, 1.17], [1.92, 8.08, 2.94], [4.9, 0.02, 4.0], [2.7, 0.45, 9.86], [3.15, 9.13, 5.44], [0.48, 9.7, 5.34], [7.95, 1.41, 4.31], [7.49, 6.39, 10.26], [1.99, 6.67, 10.03], [3.39, 2.06, 3.58], [6.53, 6.69, 2.0], [9.21, 6.58, 2.3], [0.31, 0.6, 0.43], [2.77, 5.66, 7.85], [10.32, 2.52, 9.23], [4.46, 3.8, 7.17], [0.47, 10.31, 8.39], [10.19, 7.51, 10.28], [8.36, 8.66, 8.74], [8.63, 9.94, 0.98], [10.65, 5.29, 8.45], [1.24, 3.96, 10.58], [6.71, 0.59, 2.08], [1.72, 10.64, 3.03], [10.2, 4.37, 6.03]], "Si": [[5.48, 7.77, 1.55], [0.31, 10.36, 3.85], [2.72, 5.74, 4.87], [2.8, 3.71, 0.1], [2.25, 7.06, 8.47], [3.26, 4.14, 8.17], [7.39, 9.95, 1.95], [5.62, 6.2, 5.87]], "Y": [[4.29, 9.3, 9.92], [3.54, 2.2, 5.87], [10.51, 2.77, 0.87], [9.8, 9.77, 10.04]]}}, "density": {"method": "The volume that VASP's r²SCAN+rVV10 gave after the learned potential's quench.", "known_error": "It was 4% from the measured density (root mean square) in 45 oxide glasses and dense films.", "g_per_cm3": 5.86}, "thermal_conductivity": {"method": "Calculated by the harmonic theory of Allen and Feldman, in r²SCAN+rVV10 without spin, by our plane-wave PAW DFT code. That relaxed the cell's atoms again at its volume, to 0.003 eV/Å, and found its force constants by perturbation theory, at 500 eV and Γ. They were interpolated to 4×4×4 wavevectors, with the long-ranged forces of the Born charges. A mode's diffusivity sums its couplings to the others by the heat flux, and we gave that sum's delta function a Gaussian's standard deviation of 1.2 meV, which is four spacings of the lower half of the modes. The modes have Bose–Einstein statistics, and the structure is frozen at every temperature. Anharmonicity, the long free paths of sound waves, any electrons' heat and a film's interfaces are left out.", "known_error": "It usually reads low, and it failed its check on films. For about 55 bulk oxide glasses at room temperature, it gave a median 0.8 of the measured value, and 0.65 to 1.1 for eight in ten. About a quarter of those were measured as diffusivities, which we multiplied by our own heat capacities. For 19 oxide and nitride films the median was 0.8 too, but that range was 0.5 to 1.6, and it predicted the changes between one laboratory's films no better than assuming none. In–Zn and In–Ga–Zn oxides read 0.45 to 0.75, and no oxide of Hf or Zr could be checked. Other temperatures are nearly unchecked, and the cold values can be much lower still, as Si₃N₄'s was at 100 K.", "cautions": ["Some of these results are doubtful; see the notes after them."], "at_300_k_w_per_m_k": 0.725, "along_x_y_and_z_at_300_k_w_per_m_k": [0.739, 0.708, 0.728], "by_temperature_w_per_m_k": {"100 K": 0.385, "150 K": 0.514, "200 K": 0.607, "250 K": 0.675, "300 K": 0.725, "400 K": 0.79, "500 K": 0.828, "600 K": 0.851}, "notes_on_the_results": {"cautions": ["In this cell, some interpolated modes away from Γ are imaginary, and are left out."]}}, "dielectric_response": {"method": "Perturbation theory in r²SCAN+rVV10 by our DFT code, on a shifted 2×2×2 mesh, with the ions' part from the harmonic modes at Γ. One soft mode can dominate that part in a cell.", "known_error": "These weren't themselves checked against measurements. In 356 oxide cells both constants were a median 2% above those of a method in VASP, whose static constant erred by about 25% against measured oxides. That one was 1.6 to 1.8 times too high for five of nine films with much La or Zr, and only 0.4 to 0.6 of the four highest measured constants, those of Nb₂O₅, SrTa₂O₆, LaLuO₃ and a bismuth borate.", "electronic_dielectric_constant": 3.85, "static_dielectric_constant": 17.7, "mean_born_charges_e": {"Hf": 4.87, "Nb": 5.55, "O": -2.23, "Si": 3.57, "Y": 4.03}}, "run_times": ["r²SCAN+rVV10 relaxation, perturbation theory with a field and Allen–Feldman sums in our DFT code (98 atoms): 543 s on 16 vCPUs (AMD EPYC)."]}